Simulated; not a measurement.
{"material": "amorphous SiO₂/largely crystalline HfO₂ with an oxide layer of 75% V and 25% Y", "family": "dipole layers between amorphous silica and largely crystalline hafnia", "design": {"dopant": "V", "codopant": "Y", "share": 25}, "added_cations_1e14_per_cm2": {"V": 5.44, "Y": 1.81}, "method": "Learned potentials made this structure. NEP89 quenched the two films, and PET-MAD relaxed them, and then, with every mass set to 25 u, melted the middle of the stack at 5000 K, held it at 3200 K for 4.5 ps, cooled it to 1400 K in 9 ps and then to 100 K, and relaxed it. r²SCAN at 500 eV (PAW, Γ point, dipole correction) then relaxed it for up to 12 steps, towards 0.12 eV/Å. Atoms tagged 0 stayed where the potentials put them, and those tagged 2 moved as one body. The undoped stacks' and crystalline oxides' values were calculated beforehand in the DFT code, with the same PAW files. A threshold shift is the vacuum step of a blank, which is the same stack with a layer of HfO₂, less this stack's.", "check_against_measurements": "This method missed its check: for six elements, differences between mean shifts were 0.32 V off, where 0.25 was allowed and predicting no change gives 0.44. That supports a large change's direction, and not its size. The other quantities are unchecked. No measured shift was compared for V. Measured with Y alone, in other stacks: −0.14 V for 0.1 nm of its oxide, and −0.22 V for 0.7 nm (Zheng et al., IEEE Transactions on Electron Devices, 2022).", "limits": "There is no silicon channel, gate metal or fixed charge, and the layer was put at the interface by hand. The potentials have no explicit long-range electrostatics. PET-MAD's energies favour large dipoles more than r²SCAN's do, so it probably exaggerates differences between layers. The slab's free faces can set its gap. The melt's height is fixed by an assumed volume for each oxide, which the added thickness mostly repeats.", "note": "This is one small glass. Its step scatters from glass to glass by 0.6 to 1.2 V, depending on the layer, so only the mean of many is a prediction. A state's shares are as the DFT code divides it among the atoms, and another division would give other shares.", "zero_of_the_shifts": "The blank only adds HfO₂ to HfO₂, which should shift nothing, yet its vacuum step lies 0.26 ± 0.05 V from that of the stack with no layer, for an unknown cause. So the zero of these shifts is unsure by about that much, and those from the blank were mostly more negative than the measured ones.", "threshold_shift_of_all_cells_V": {"mean": -0.318, "standard_error": 0.074, "cells": 126, "mean_from_the_stack_with_no_layer": -0.05}, "r2SCAN": {"vacuum_step_hafnia_less_silica_eV": -0.276, "slab_gap_eV": 1.455, "highest_filled_state_shares": {"O": 0.95, "Si": 0.0, "Hf": 0.05, "V": 0.0, "Y": 0.0}, "lowest_empty_state_shares": {"O": 0.24, "Si": 0.01, "Hf": 0.02, "V": 0.73, "Y": 0.0}, "threshold_shift_V": -0.722, "largest_force_left_eV_per_angstrom": 0.059, "dopants": {"V": {"effective_coordination_number": 3.94, "oxygen_bond_angstrom": 1.731, "share_of_its_oxygens_on_Si": 0.13, "share_of_its_oxygens_on_Hf": 0.74}, "Y": {"effective_coordination_number": 5.02, "oxygen_bond_angstrom": 2.198, "share_of_its_oxygens_on_Si": 0.36, "share_of_its_oxygens_on_Hf": 0.64}}, "Si_O_Si_bridges": 43, "oxygens_on_one_Si": 10, "O_O_bonds": 0}, "structure_from_the_learned_potentials": {"cell_angstrom": [10.5, 10.5, 30.0], "elements": "O O Si Si Si Si O Si O O O Si O O O O O O O O Si Si Si Si O O O O O O O Si O O O O O O Si O Si O O O Si Si Si Si O O Si Si Si O O O Si O O O O O O Si Si Si O O O O O O Hf O O O Hf O Hf O O Hf Hf O Hf O O O O Hf O Hf Hf O O O O O O O O O O O O O O O O Hf O O Hf Hf O Hf O O O O Hf Hf Hf O Hf Hf Hf Hf O O O O O O Hf O O O O Hf Hf O O Hf O O V O V O O O V O O V O V O O O O O O O V O Y O Y", "tags": "01000011111001110101001001000010001001101101101111101111101100010011000011211122222122212221112211222121211111121222211212121221121122211211212111111111111111111111111111", "positions_angstrom": [[1.488, 1.186, 7.021], [3.632, 1.284, 10.223], [5.208, 3.607, 6.365], [2.001, 6.512, 8.586], [0.108, 1.765, 7.715], [2.524, 10.424, 6.795], [10.244, 3.451, 11.301], [8.562, 1.411, 12.89], [4.497, 4.618, 15.325], [3.806, 0.733, 15.843], [7.312, 2.181, 12.205], [10.142, 4.735, 8.015], [2.964, 9.984, 8.313], [0.787, 7.946, 12.149], [6.841, 7.897, 10.383], [5.501, 6.519, 16.528], [0.076, 7.246, 5.221], [8.735, 7.474, 12.661], [6.92, 10.474, 6.233], [5.562, 8.96, 12.64], [5.449, 0.636, 6.567], [6.545, 5.991, 6.506], [5.644, 5.713, 15.077], [3.738, 6.014, 6.23], [5.057, 3.62, 7.981], [6.537, 3.672, 10.029], [7.717, 6.801, 5.75], [5.443, 2.107, 5.888], [2.614, 6.814, 5.397], [1.752, 9.341, 5.863], [2.225, 7.256, 10.024], [5.653, 4.68, 9.044], [9.348, 0.839, 7.206], [1.266, 7.563, 7.589], [9.474, 8.561, 10.356], [9.539, 5.99, 7.194], [3.376, 6.123, 7.814], [4.711, 9.46, 10.175], [9.271, 4.678, 10.768], [9.103, 8.836, 6.336], [5.985, 9.118, 11.091], [0.201, 1.668, 9.327], [10.342, 3.314, 7.235], [9.475, 0.894, 11.585], [6.756, 3.605, 11.651], [9.23, 7.217, 6.15], [2.77, 0.798, 11.518], [4.495, 8.068, 13.435], [4.566, 5.332, 10.027], [9.084, 4.398, 9.2], [0.041, 1.871, 10.902], [4.172, 0.146, 9.192], [2.153, 8.197, 11.346], [8.027, 4.683, 11.777], [10.072, 6.052, 10.916], [2.27, 9.79, 11.189], [9.861, 7.522, 11.538], [7.96, 9.428, 8.43], [1.468, 1.755, 11.668], [7.222, 10.172, 10.881], [6.523, 4.466, 5.939], [3.907, 4.44, 5.802], [3.986, 0.092, 6.047], [7.99, 9.028, 9.959], [1.427, 7.761, 5.973], [8.323, 10.082, 7.004], [5.498, 4.022, 12.512], [3.353, 7.638, 12.329], [5.176, 6.732, 6.039], [1.083, 5.178, 8.626], [6.45, 5.825, 8.157], [5.37, 0.556, 8.186], [7.59, 6.87, 20.625], [4.305, 8.678, 19.7], [7.481, 4.284, 22.957], [10.198, 5.294, 14.493], [3.937, 6.934, 20.628], [9.047, 5.423, 20.966], [7.482, 8.065, 24.336], [0.486, 6.818, 22.754], [3.981, 4.29, 22.966], [5.732, 5.401, 23.24], [3.979, 8.068, 24.341], [2.227, 8.089, 20.949], [5.732, 0.157, 23.248], [0.481, 4.289, 22.966], [9.231, 1.519, 24.728], [8.354, 0.894, 16.385], [2.23, 1.524, 24.736], [3.981, 2.82, 24.36], [5.731, 1.521, 24.726], [0.554, 6.99, 20.572], [7.09, 7.622, 17.45], [2.675, 3.844, 17.613], [2.231, 9.216, 24.772], [2.231, 3.969, 24.779], [7.205, 5.512, 14.765], [2.31, 5.601, 21.129], [9.228, 3.964, 24.778], [0.484, 9.543, 22.956], [3.974, 1.571, 22.773], [9.268, 8.014, 20.749], [2.23, 6.774, 24.719], [5.864, 1.356, 17.649], [7.48, 1.566, 22.771], [7.684, 0.558, 19.099], [9.893, 2.791, 20.05], [5.484, 9.208, 17.184], [5.747, 6.094, 21.041], [3.457, 5.404, 16.9], [6.908, 8.414, 19.343], [3.969, 6.819, 22.755], [5.669, 10.221, 19.203], [0.483, 8.066, 24.341], [5.733, 9.212, 24.768], [2.231, 0.162, 23.253], [7.481, 9.539, 22.95], [9.615, 0.365, 21.118], [4.216, 3.472, 20.055], [3.98, 9.544, 22.956], [8.597, 6.891, 14.5], [0.481, 2.819, 24.36], [3.796, 1.7, 20.713], [9.232, 6.769, 24.708], [2.459, 4.251, 19.556], [9.231, 5.4, 23.24], [2.231, 5.406, 23.245], [2.347, 9.536, 19.499], [3.769, 0.563, 19.029], [5.734, 3.966, 24.778], [7.271, 8.268, 15.244], [1.868, 2.646, 20.624], [5.729, 6.772, 24.706], [0.483, 1.571, 22.773], [7.481, 2.817, 24.356], [8.432, 9.065, 17.254], [5.514, 0.474, 21.024], [9.23, 9.21, 24.766], [2.783, 9.125, 17.312], [9.236, 4.469, 19.102], [9.233, 0.156, 23.249], [1.918, 4.677, 12.476], [7.48, 6.813, 22.752], [0.609, 3.702, 13.462], [7.864, 6.101, 18.682], [0.679, 0.557, 19.142], [7.494, 1.605, 17.736], [9.329, 6.705, 16.475], [4.014, 9.571, 16.34], [8.077, 0.199, 13.882], [3.573, 6.02, 18.832], [0.556, 5.412, 19.236], [2.671, 1.182, 14.513], [5.064, 6.589, 13.767], [9.571, 2.405, 13.664], [8.381, 9.756, 15.409], [9.697, 8.927, 14.941], [0.071, 5.563, 16.231], [7.903, 3.217, 18.163], [3.929, 8.699, 14.79], [2.209, 0.27, 21.147], [1.933, 2.749, 14.596], [3.531, 0.942, 12.935], [1.704, 6.137, 16.266], [1.504, 0.126, 14.524], [0.358, 1.485, 20.591], [10.189, 4.24, 17.13], [3.892, 5.254, 12.003], [0.706, 8.357, 19.029], [9.39, 9.594, 19.229]]}, "structure_after_r2SCAN": {"cell_angstrom": [10.5, 10.5, 30.0], "elements": "O O Si Si Si Si O Si O O O Si O O O O O O O O Si Si Si Si O O O O O O O Si O O O O O O Si O Si O O O Si Si Si Si O O Si Si Si O O O Si O O O O O O Si Si Si O O O O O O Hf O O O Hf O Hf O O Hf Hf O Hf O O O O Hf O Hf Hf O O O O O O O O O O O O O O O O Hf O O Hf Hf O Hf O O O O Hf Hf Hf O Hf Hf Hf Hf O O O O O O Hf O O O O Hf Hf O O Hf O O V O V O O O V O O V O V O O O O O O O V O Y O Y", "tags": "01000011111001110101001001000010001001101101101111101111101100010011000011211122222122212221112211222121211111121222211212121221121122211211212111111111111111111111111111", "positions_angstrom": [[1.488, 1.186, 7.021], [3.634, 1.295, 10.207], [5.208, 3.607, 6.365], [2.001, 6.512, 8.586], [0.108, 1.765, 7.715], [2.524, 10.424, 6.795], [10.281, 3.472, 11.285], [8.6, 1.434, 12.897], [4.629, 4.611, 15.316], [3.875, 0.776, 15.816], [7.36, 2.201, 12.192], [10.142, 4.735, 8.015], [2.964, 9.984, 8.313], [0.825, 7.952, 12.153], [6.873, 7.916, 10.396], [5.6, 6.555, 16.5], [0.076, 7.246, 5.221], [8.784, 7.502, 12.667], [6.92, 10.474, 6.233], [5.59, 8.984, 12.634], [5.449, 0.636, 6.567], [6.545, 5.991, 6.506], [5.741, 5.736, 15.062], [3.738, 6.014, 6.23], [5.057, 3.62, 7.981], [6.546, 3.677, 10.02], [7.717, 6.801, 5.75], [5.443, 2.107, 5.888], [2.614, 6.814, 5.397], [1.752, 9.341, 5.863], [2.234, 7.274, 10.015], [5.653, 4.68, 9.044], [9.348, 0.839, 7.206], [1.266, 7.563, 7.589], [9.505, 8.583, 10.354], [9.539, 5.99, 7.194], [3.376, 6.123, 7.814], [4.732, 9.472, 10.176], [9.304, 4.698, 10.765], [9.103, 8.836, 6.336], [6.013, 9.144, 11.088], [0.214, 1.674, 9.323], [10.342, 3.314, 7.235], [9.51, 0.908, 11.593], [6.79, 3.617, 11.64], [9.23, 7.217, 6.15], [2.79, 0.815, 11.517], [4.539, 8.071, 13.429], [4.575, 5.339, 10.029], [9.087, 4.415, 9.202], [0.062, 1.89, 10.901], [4.172, 0.146, 9.192], [2.19, 8.202, 11.349], [8.052, 4.7, 11.756], [10.103, 6.072, 10.913], [2.303, 9.798, 11.206], [9.898, 7.543, 11.536], [7.96, 9.428, 8.43], [1.486, 1.764, 11.665], [7.245, 10.2, 10.863], [6.523, 4.466, 5.939], [3.907, 4.44, 5.802], [3.986, 0.092, 6.047], [8.017, 9.045, 9.962], [1.427, 7.761, 5.973], [8.323, 10.082, 7.004], [5.544, 4.03, 12.517], [3.397, 7.639, 12.318], [5.176, 6.732, 6.039], [1.083, 5.178, 8.626], [6.45, 5.825, 8.157], [5.37, 0.556, 8.186], [7.649, 6.914, 20.613], [4.363, 8.709, 19.657], [7.538, 4.331, 22.936], [10.313, 5.349, 14.495], [3.998, 6.971, 20.608], [9.09, 5.454, 20.943], [7.539, 8.112, 24.315], [0.544, 6.866, 22.733], [4.039, 4.337, 22.945], [5.789, 5.448, 23.219], [4.037, 8.115, 24.32], [2.29, 8.137, 20.925], [5.789, 0.204, 23.227], [0.539, 4.336, 22.945], [9.288, 1.566, 24.707], [8.429, 0.912, 16.367], [2.288, 1.571, 24.715], [4.038, 2.867, 24.339], [5.789, 1.568, 24.705], [0.613, 7.04, 20.555], [7.16, 7.651, 17.454], [2.738, 3.842, 17.603], [2.289, 9.264, 24.752], [2.289, 4.016, 24.758], [7.304, 5.56, 14.736], [2.368, 5.653, 21.095], [9.285, 4.012, 24.757], [0.542, 9.59, 22.935], [4.031, 1.618, 22.752], [9.327, 8.058, 20.736], [2.287, 6.821, 24.698], [5.912, 1.423, 17.618], [7.537, 1.614, 22.75], [7.733, 0.598, 19.056], [9.967, 2.831, 20.021], [5.526, 9.257, 17.143], [5.806, 6.145, 21.013], [3.572, 5.373, 16.905], [6.967, 8.461, 19.327], [4.027, 6.866, 22.734], [5.714, 10.265, 19.186], [0.541, 8.114, 24.32], [5.791, 9.259, 24.747], [2.289, 0.209, 23.232], [7.539, 9.586, 22.928], [9.671, 0.416, 21.096], [4.271, 3.512, 20.04], [4.037, 9.591, 22.935], [8.706, 6.926, 14.514], [0.538, 2.866, 24.339], [3.852, 1.743, 20.702], [9.29, 6.816, 24.687], [2.515, 4.282, 19.547], [9.289, 5.447, 23.219], [2.288, 5.454, 23.224], [2.406, 9.574, 19.48], [3.825, 0.613, 19.006], [5.792, 4.013, 24.758], [7.355, 8.299, 15.236], [1.928, 2.694, 20.618], [5.787, 6.819, 24.685], [0.54, 1.618, 22.752], [7.539, 2.864, 24.335], [8.494, 9.1, 17.24], [5.573, 0.51, 20.992], [9.287, 9.257, 24.745], [2.834, 9.178, 17.285], [9.295, 4.505, 19.097], [9.29, 0.203, 23.228], [1.964, 4.657, 12.447], [7.537, 6.86, 22.731], [0.651, 3.732, 13.471], [7.937, 6.147, 18.658], [0.743, 0.609, 19.122], [7.543, 1.656, 17.702], [9.434, 6.747, 16.475], [4.065, 9.607, 16.31], [8.117, 0.224, 13.881], [3.655, 6.036, 18.808], [0.603, 5.459, 19.206], [2.741, 1.238, 14.507], [5.132, 6.604, 13.754], [9.607, 2.441, 13.661], [8.448, 9.779, 15.418], [9.782, 8.98, 14.94], [0.189, 5.606, 16.25], [7.969, 3.268, 18.113], [3.963, 8.712, 14.771], [2.258, 0.317, 21.118], [1.986, 2.796, 14.606], [3.578, 0.998, 12.913], [1.833, 6.146, 16.255], [1.579, 0.176, 14.505], [0.429, 1.52, 20.578], [10.28, 4.269, 17.107], [3.936, 5.252, 12.019], [0.759, 8.405, 19.016], [9.444, 9.642, 19.229]]}, "run_times": ["melt and quench of 2 cells with the learned potential PET-MAD, 64 runs (170 atoms): 2,615 to 6,395 s each on 4 vCPUs (AMD EPYC, Intel Xeon).", "r²SCAN relaxation, 128 runs (170 atoms): 99 to 728 s each on 16 vCPUs (AMD EPYC, Intel Xeon).", "HSE06 single point, 4 runs (170 atoms): 606 to 1,028 s each on 16 vCPUs (AMD EPYC, Intel Xeon)."]}